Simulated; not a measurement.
{"material": "amorphous Be₀.₅Ta₀.₅O₁.₅N₀.₁₇ on GaN", "family": "amorphous insulators on GaN and silicon carbide", "design": {"channel": "GaN", "host": "Be", "guest": "Ta", "share": 0.5, "nitrogen": 0.1}, "what": "one periodic stack of amorphous Be₀.₅Ta₀.₅O₁.₅N₀.₁₇ and GaN(0001), with two interfaces", "formula": "Be22Ga120Ta22H18N128O74", "method": "Quenched from the melt with the learned potential PET-MAD, and partly relaxed in r²SCAN with the channel's inner planes held. The barriers use this stack's line-up, HSE06 edges for the channel, and dielectric-dependent PBE0 edges for the vibrating glass. The channel is two mirrored halves, whose backs are capped with hydrogen and face each other across a gap.", "check_against_measurements": {"summary": "Barriers for holes were compared with 18 photoemission values from three groups, mostly of simple oxides on GaN. A change of insulator within one group's values was 0.63 eV off, against 1.03 eV for predicting no change, but among the metal oxides alone it was hardly better than predicting no change. Barriers for electrons failed the same check (1.6 eV off, no better than no change), and oxynitrides, the interface's own dipole and the other properties are unchecked.", "properties": {"barrier for holes": {"bar": "missed, with an error in a change of 0.63 eV, where 0.5 was allowed and predicting no change gives 1.03", "least_change_taken_as_resolved": "0.65 eV"}}, "failed": {"barrier for electrons": "an error in a change of 1.63 eV, against a bar of 0.50 and 1.60 for predicting no change"}}, "known_limit": "Against 12 measured cases on GaN and SiC, ten of this method's conduction edges were within about 0.8 eV, as often high as low. MgO's was about 3 eV too low, and that of an oxide of Al and Ti 1.5 eV too high. So a change in the barrier for electrons between insulators was no better than predicting none.", "caveats": ["By our own rule, a cell is partly crystallised if its cations' strongest Bragg peak is over half a perfect crystal's. Glassy ones have 0.15 to 0.4 of it, and some lie between.", "The hybrid's gaps of these glasses can miss those of real films by about 2 eV either way. Silica's is 9.9 eV against a measured 8.9 (Afanas'ev and Stesmans, 2000), and MgO's barriers on GaN are 2.3 eV for holes and 0.1 for electrons, against a measured 1.2 and 2.8 (Supardan and colleagues, 2019)."], "against_photoemission": "This very pair wasn't compared. In the check's Ta₂O₅ on GaN, the insulator's conduction edge over the channel's valence edge is 0.78 eV above one group's measured value, and the barrier for holes is 0.44 eV above one group's measured value. Nitrogen moves the valence edge, and this design may miss by another amount.", "quench_ps": 13.8, "partly_crystallised": false, "strongest_bragg_peak_of_the_cations": 0.215, "barriers_ev": {"electrons": 1.709, "holes": 0.438}, "r2scan_gap_at_one_k_point_ev": 2.209, "largest_force_left_ev_angstrom": 0.095, "structure_from_learned_potential": {"lattice_angstrom": [[9.567, 5.524, 0.0], [-9.567, 5.524, 0.0], [0.0, 0.0, 45.017]], "sites_fractional": [["Ga", 0.0039, 0.5056, 0.6238], ["Ga", 0.1723, 0.8379, 0.6214], ["Ga", 0.0, 0.0069, 0.6219], ["Ga", 0.1715, 0.3435, 0.6231], ["Ga", 0.3381, 0.6709, 0.6206], ["Ga", 0.3354, 0.1678, 0.6193], ["Ga", 0.5061, 0.5038, 0.6219], ["Ga", 0.672, 0.8377, 0.6273], ["Ga", 0.5011, 0.9982, 0.6228], ["Ga", 0.6598, 0.329, 0.6235], ["Ga", 0.8403, 0.6706, 0.6254], ["Ga", 0.8314, 0.1723, 0.6254], ["N", 0.1679, 0.6669, 0.6074], ["N", 0.3367, 0.0023, 0.6071], ["N", 0.1684, 0.174, 0.6087], ["N", 0.3394, 0.5041, 0.6084], ["N", 0.5079, 0.835, 0.609], ["N", 0.5, 0.3365, 0.6074], ["N", 0.675, 0.6734, 0.6106], ["N", 0.8324, 0.0049, 0.6097], ["N", 0.6665, 0.1669, 0.6089], ["N", 0.8321, 0.4983, 0.6109], ["N", 0.0033, 0.8399, 0.6095], ["N", 0.0008, 0.3373, 0.6103], ["Ga", 0.1664, 0.6661, 0.5649], ["Ga", 0.3339, 0.9997, 0.5646], ["Ga", 0.1664, 0.1676, 0.5652], ["Ga", 0.3342, 0.5002, 0.5651], ["Ga", 0.5023, 0.8341, 0.5658], ["Ga", 0.5007, 0.3341, 0.5647], ["Ga", 0.6688, 0.6691, 0.5665], ["Ga", 0.832, 0.0003, 0.5664], ["Ga", 0.6669, 0.1666, 0.5658], ["Ga", 0.833, 0.4997, 0.5665], ["Ga", 0.0001, 0.834, 0.5658], ["Ga", 0.9994, 0.3334, 0.5662], ["N", 0.0, 0.5, 0.5514], ["N", 0.1667, 0.8333, 0.5514], ["N", 0.0, 0.0, 0.5514], ["N", 0.1667, 0.3333, 0.5514], ["N", 0.3333, 0.6667, 0.5514], ["N", 0.3333, 0.1667, 0.5514], ["N", 0.5, 0.5, 0.5514], ["N", 0.6667, 0.8333, 0.5514], ["N", 0.5, 0.0, 0.5514], ["N", 0.6667, 0.3333, 0.5514], ["N", 0.8333, 0.6667, 0.5514], ["N", 0.8333, 0.1667, 0.5514], ["Ga", 0.0, 0.5, 0.5079], ["Ga", 0.1667, 0.8333, 0.5079], ["Ga", 0.0, 0.0, 0.5079], ["Ga", 0.1667, 0.3333, 0.5079], ["Ga", 0.3333, 0.6667, 0.5079], ["Ga", 0.3333, 0.1667, 0.5079], ["Ga", 0.5, 0.5, 0.5079], ["Ga", 0.6667, 0.8333, 0.5079], ["Ga", 0.5, 0.0, 0.5079], ["Ga", 0.6667, 0.3333, 0.5079], ["Ga", 0.8333, 0.6667, 0.5079], ["Ga", 0.8333, 0.1667, 0.5079], ["N", 0.1667, 0.6667, 0.4937], ["N", 0.3333, 1.0, 0.4937], ["N", 0.1667, 0.1667, 0.4937], ["N", 0.3333, 0.5, 0.4937], ["N", 0.5, 0.8333, 0.4937], ["N", 0.5, 0.3333, 0.4937], ["N", 0.6667, 0.6667, 0.4937], ["N", 0.8333, 1.0, 0.4937], ["N", 0.6667, 0.1667, 0.4937], ["N", 0.8333, 0.5, 0.4937], ["N", 0.0, 0.8333, 0.4937], ["N", 1.0, 0.3333, 0.4937], ["Ga", 0.1667, 0.6667, 0.4502], ["Ga", 0.3333, 1.0, 0.4502], ["Ga", 0.1667, 0.1667, 0.4502], ["Ga", 0.3333, 0.5, 0.4502], ["Ga", 0.5, 0.8333, 0.4502], ["Ga", 0.5, 0.3333, 0.4502], ["Ga", 0.6667, 0.6667, 0.4502], ["Ga", 0.8333, 1.0, 0.4502], ["Ga", 0.6667, 0.1667, 0.4502], ["Ga", 0.8333, 0.5, 0.4502], ["Ga", 0.0, 0.8333, 0.4502], ["Ga", 1.0, 0.3333, 0.4502], ["N", 0.0, 0.5, 0.436], ["N", 0.1667, 0.8333, 0.436], ["N", 0.0, 0.0, 0.436], ["N", 0.1667, 0.3333, 0.436], ["N", 0.3333, 0.6667, 0.436], ["N", 0.3333, 0.1667, 0.436], ["N", 0.5, 0.5, 0.436], ["N", 0.6667, 0.8333, 0.436], ["N", 0.5, 0.0, 0.436], ["N", 0.6667, 0.3333, 0.436], ["N", 0.8333, 0.6667, 0.436], ["N", 0.8333, 0.1667, 0.436], ["Ga", 0.0, 0.5, 0.3925], ["Ga", 0.1667, 0.8333, 0.3925], ["Ga", 0.0, 0.0, 0.3925], ["Ga", 0.1667, 0.3333, 0.3925], ["Ga", 0.3333, 0.6667, 0.3925], ["Ga", 0.3333, 0.1667, 0.3925], ["Ga", 0.5, 0.5, 0.3925], ["Ga", 0.6667, 0.8333, 0.3925], ["Ga", 0.5, 0.0, 0.3925], ["Ga", 0.6667, 0.3333, 0.3925], ["Ga", 0.8333, 0.6667, 0.3925], ["Ga", 0.8333, 0.1667, 0.3925], ["N", 0.1667, 0.6667, 0.3783], ["N", 0.3333, 1.0, 0.3783], ["N", 0.1667, 0.1667, 0.3783], ["N", 0.3333, 0.5, 0.3783], ["N", 0.5, 0.8333, 0.3783], ["N", 0.5, 0.3333, 0.3783], ["N", 0.6667, 0.6667, 0.3783], ["N", 0.8333, 1.0, 0.3783], ["N", 0.6667, 0.1667, 0.3783], ["N", 0.8333, 0.5, 0.3783], ["N", 0.0, 0.8333, 0.3783], ["N", 1.0, 0.3333, 0.3783], ["H", 0.3333, 1.0, 0.3556], ["H", 0.1667, 0.1667, 0.3556], ["H", 0.3333, 0.5, 0.3556], ["H", 0.5, 0.8333, 0.3556], ["H", 0.6667, 0.6667, 0.3556], ["H", 0.6667, 0.1667, 0.3556], ["H", 0.8333, 0.5, 0.3556], ["H", 0.0, 0.8333, 0.3556], ["H", 1.0, 0.3333, 0.3556], ["Ga", 0.9982, 0.4996, 0.9984], ["Ga", 0.1654, 0.8312, 0.0024], ["Ga", 0.002, 0.0014, 0.9995], ["Ga", 0.1651, 0.3334, 0.9989], ["Ga", 0.3284, 0.6653, 0.0003], ["Ga", 0.3341, 0.1674, 0.0007], ["Ga", 0.5017, 0.5013, 0.0008], ["Ga", 0.6643, 0.8266, 0.0018], ["Ga", 0.4971, 0.9944, 0.9982], ["Ga", 0.6658, 0.3306, 0.0077], ["Ga", 0.833, 0.6643, 0.9999], ["Ga", 0.8306, 0.1578, 0.9943], ["N", 0.161, 0.6621, 0.0155], ["N", 0.3357, 0.0014, 0.0145], ["N", 0.1683, 0.1688, 0.0144], ["N", 0.333, 0.499, 0.0136], ["N", 0.4978, 0.829, 0.0147], ["N", 0.5006, 0.3334, 0.0157], ["N", 0.6683, 0.6643, 0.0154], ["N", 0.8318, 0.9974, 0.0134], ["N", 0.6674, 0.1623, 0.0122], ["N", 0.8332, 0.498, 0.0147], ["N", 0.9975, 0.8329, 0.0139], ["N", 0.9919, 0.3281, 0.0124], ["Ga", 0.1659, 0.6656, 0.0581], ["Ga", 0.3344, 0.0006, 0.0576], ["Ga", 0.1668, 0.1673, 0.0575], ["Ga", 0.3328, 0.4998, 0.0573], ["Ga", 0.4993, 0.8323, 0.0577], ["Ga", 0.4986, 0.3334, 0.059], ["Ga", 0.6671, 0.6665, 0.0582], ["Ga", 0.8337, 0.0005, 0.057], ["Ga", 0.6674, 0.1636, 0.0575], ["Ga", 0.8357, 0.5017, 0.0584], ["Ga", 0.9996, 0.8339, 0.0576], ["Ga", 0.9982, 0.3322, 0.0563], ["N", 0.0, 0.5, 0.0719], ["N", 0.1667, 0.8333, 0.0719], ["N", 0.0, 0.0, 0.0719], ["N", 0.1667, 0.3333, 0.0719], ["N", 0.3333, 0.6667, 0.0719], ["N", 0.3333, 0.1667, 0.0719], ["N", 0.5, 0.5, 0.0719], ["N", 0.6667, 0.8333, 0.0719], ["N", 0.5, 0.0, 0.0719], ["N", 0.6667, 0.3333, 0.0719], ["N", 0.8333, 0.6667, 0.0719], ["N", 0.8333, 0.1667, 0.0719], ["Ga", 0.0, 0.5, 0.1154], ["Ga", 0.1667, 0.8333, 0.1154], ["Ga", 0.0, 0.0, 0.1154], ["Ga", 0.1667, 0.3333, 0.1154], ["Ga", 0.3333, 0.6667, 0.1154], ["Ga", 0.3333, 0.1667, 0.1154], ["Ga", 0.5, 0.5, 0.1154], ["Ga", 0.6667, 0.8333, 0.1154], ["Ga", 0.5, 0.0, 0.1154], ["Ga", 0.6667, 0.3333, 0.1154], ["Ga", 0.8333, 0.6667, 0.1154], ["Ga", 0.8333, 0.1667, 0.1154], ["N", 0.1667, 0.6667, 0.1296], ["N", 0.3333, 1.0, 0.1296], ["N", 0.1667, 0.1667, 0.1296], ["N", 0.3333, 0.5, 0.1296], ["N", 0.5, 0.8333, 0.1296], ["N", 0.5, 0.3333, 0.1296], ["N", 0.6667, 0.6667, 0.1296], ["N", 0.8333, 1.0, 0.1296], ["N", 0.6667, 0.1667, 0.1296], ["N", 0.8333, 0.5, 0.1296], ["N", 0.0, 0.8333, 0.1296], ["N", 1.0, 0.3333, 0.1296], ["Ga", 0.1667, 0.6667, 0.1731], ["Ga", 0.3333, 1.0, 0.1731], ["Ga", 0.1667, 0.1667, 0.1731], ["Ga", 0.3333, 0.5, 0.1731], ["Ga", 0.5, 0.8333, 0.1731], ["Ga", 0.5, 0.3333, 0.1731], ["Ga", 0.6667, 0.6667, 0.1731], ["Ga", 0.8333, 1.0, 0.1731], ["Ga", 0.6667, 0.1667, 0.1731], ["Ga", 0.8333, 0.5, 0.1731], ["Ga", 0.0, 0.8333, 0.1731], ["Ga", 1.0, 0.3333, 0.1731], ["N", 0.0, 0.5, 0.1873], ["N", 0.1667, 0.8333, 0.1873], ["N", 0.0, 0.0, 0.1873], ["N", 0.1667, 0.3333, 0.1873], ["N", 0.3333, 0.6667, 0.1873], ["N", 0.3333, 0.1667, 0.1873], ["N", 0.5, 0.5, 0.1873], ["N", 0.6667, 0.8333, 0.1873], ["N", 0.5, 0.0, 0.1873], ["N", 0.6667, 0.3333, 0.1873], ["N", 0.8333, 0.6667, 0.1873], ["N", 0.8333, 0.1667, 0.1873], ["Ga", 0.0, 0.5, 0.2308], ["Ga", 0.1667, 0.8333, 0.2308], ["Ga", 0.0, 0.0, 0.2308], ["Ga", 0.1667, 0.3333, 0.2308], ["Ga", 0.3333, 0.6667, 0.2308], ["Ga", 0.3333, 0.1667, 0.2308], ["Ga", 0.5, 0.5, 0.2308], ["Ga", 0.6667, 0.8333, 0.2308], ["Ga", 0.5, 0.0, 0.2308], ["Ga", 0.6667, 0.3333, 0.2308], ["Ga", 0.8333, 0.6667, 0.2308], ["Ga", 0.8333, 0.1667, 0.2308], ["N", 0.1667, 0.6667, 0.245], ["N", 0.3333, 1.0, 0.245], ["N", 0.1667, 0.1667, 0.245], ["N", 0.3333, 0.5, 0.245], ["N", 0.5, 0.8333, 0.245], ["N", 0.5, 0.3333, 0.245], ["N", 0.6667, 0.6667, 0.245], ["N", 0.8333, 1.0, 0.245], ["N", 0.6667, 0.1667, 0.245], ["N", 0.8333, 0.5, 0.245], ["N", 0.0, 0.8333, 0.245], ["N", 1.0, 0.3333, 0.245], ["H", 0.3333, 1.0, 0.2677], ["H", 0.1667, 0.1667, 0.2677], ["H", 0.3333, 0.5, 0.2677], ["H", 0.5, 0.8333, 0.2677], ["H", 0.6667, 0.6667, 0.2677], ["H", 0.6667, 0.1667, 0.2677], ["H", 0.8333, 0.5, 0.2677], ["H", 0.0, 0.8333, 0.2677], ["H", 1.0, 0.3333, 0.2677], ["Ta", 0.1887, 0.5269, 0.6864], ["O", 0.4574, 0.8348, 0.9098], ["Be", 0.3079, 0.2509, 0.8871], ["O", 0.4407, 0.2268, 0.8243], ["Be", 0.8791, 0.7045, 0.6968], ["N", 0.8631, 0.5477, 0.904], ["O", 0.3567, 0.7013, 0.8088], ["Be", 0.1362, 0.9668, 0.7964], ["O", 0.1819, 0.8415, 0.9625], ["O", 0.9901, 0.2889, 0.7702], ["O", 0.9941, 0.6021, 0.8147], ["O", 0.6187, 0.1456, 0.7113], ["Ta", 0.3162, 0.8637, 0.9346], ["Ta", 0.655, 0.4547, 0.8896], ["Ta", 0.6799, 0.2934, 0.7445], ["Ta", 0.0151, 0.6276, 0.8762], ["Be", 0.5035, 0.7931, 0.8235], ["O", 0.4765, 0.1962, 0.7523], ["Be", 0.6762, 0.6318, 0.9463], ["O", 0.6871, 0.3564, 0.7848], ["O", 0.2654, 0.7381, 0.7073], ["O", 0.7553, 0.1038, 0.8657], ["Ta", 0.3396, 0.6932, 0.8792], ["O", 0.7122, 0.869, 0.6682], ["O", 0.7831, 0.877, 0.8474], ["O", 0.7156, 0.8934, 0.8997], ["O", 0.6639, 0.4305, 0.723], ["Ta", 0.0171, 0.1766, 0.9351], ["O", 0.03, 0.0453, 0.9597], ["N", 0.4589, 0.968, 0.6636], ["O", 0.8167, 0.6367, 0.9594], ["O", 0.2201, 0.8999, 0.8129], ["Be", 0.6323, 0.5928, 0.8261], ["O", 0.3241, 0.5412, 0.856], ["Ta", 0.8102, 0.7866, 0.8811], ["O", 0.5381, 0.5045, 0.6622], ["N", 0.1721, 0.6882, 0.9064], ["O", 0.1267, 0.1232, 0.7172], ["Be", 0.685, 0.9351, 0.8653], ["O", 0.8967, 0.675, 0.664], ["Be", 0.8362, 0.0303, 0.6752], ["N", 0.8172, 0.1049, 0.9509], ["O", 0.5434, 0.0562, 0.8121], ["Be", 0.4879, 0.3528, 0.9484], ["O", 0.0402, 0.5333, 0.6669], ["O", 0.4435, 0.3887, 0.8791], ["O", 0.1741, 0.1176, 0.8088], ["O", 0.5754, 0.3458, 0.9231], ["O", 0.901, 0.0738, 0.7965], ["O", 0.4978, 0.6271, 0.7146], ["Ta", 0.1814, 0.1919, 0.6802], ["Ta", 0.1112, 0.2488, 0.7963], ["O", 0.0259, 0.7431, 0.7103], ["Ta", 0.1521, 0.5074, 0.9341], ["O", 0.9865, 0.5187, 0.9569], ["O", 0.8064, 0.0336, 0.7101], ["N", 0.6196, 0.8572, 0.798], ["Be", 0.9137, 0.7118, 0.8179], ["Be", 0.9953, 0.3563, 0.7404], ["O", 0.0492, 0.2456, 0.8391], ["O", 0.386, 0.3092, 0.7081], ["O", 0.2094, 0.7092, 0.8513], ["O", 0.3052, 0.5499, 0.9093], ["Be", 0.3212, 0.8115, 0.6737], ["Be", 0.0979, 0.0642, 0.8874], ["Ta", 0.1981, 0.7316, 0.8047], ["O", 0.6876, 0.6434, 0.9117], ["O", 0.311, 0.0132, 0.7124], ["Be", 0.3447, 0.5494, 0.8189], ["O", 0.37, 0.2094, 0.961], ["Ta", 0.55, 0.9525, 0.775], ["O", 0.1829, 0.8097, 0.6608], ["Be", 0.7792, 0.1709, 0.7019], ["Be", 0.0447, 0.6996, 0.6751], ["O", 0.7405, 0.6859, 0.7068], ["Be", 0.8468, 0.1943, 0.7885], ["Ta", 0.6869, 0.8358, 0.717], ["O", 0.5181, 0.8221, 0.8567], ["O", 0.2076, 0.181, 0.9157], ["Ta", 0.6138, 0.2448, 0.8204], ["N", 0.1913, 0.3665, 0.6668], ["O", 0.0034, 0.0573, 0.6629], ["O", 0.8524, 0.3152, 0.725], ["O", 0.6757, 0.5976, 0.8595], ["O", 0.2254, 0.1349, 0.8648], ["O", 0.9883, 0.1301, 0.8921], ["O", 0.3196, 0.0163, 0.9178], ["Be", 0.4293, 0.4835, 0.8555], ["O", 0.9788, 0.8618, 0.8013], ["O", 0.1309, 0.4523, 0.7233], ["Ta", 0.2941, 0.1584, 0.7429], ["O", 0.3379, 0.6762, 0.6618], ["O", 0.0095, 0.3488, 0.9086], ["O", 0.7563, 0.672, 0.8061], ["O", 0.7841, 0.8473, 0.7531], ["O", 0.592, 0.2744, 0.6613], ["O", 0.4782, 0.5298, 0.8225], ["Ta", 0.4708, 0.1159, 0.6843], ["Ta", 0.8068, 0.8715, 0.7954], ["N", 0.1371, 0.3475, 0.9578], ["O", 0.2832, 0.6567, 0.9606], ["O", 0.6731, 0.3418, 0.8588], ["O", 0.1117, 0.6829, 0.7646], ["O", 0.2149, 0.4341, 0.8036], ["O", 0.5621, 0.874, 0.7367], ["O", 0.822, 0.1629, 0.6662], ["O", 0.6565, 0.7945, 0.9597], ["O", 0.835, 0.2869, 0.8167], ["O", 0.1779, 0.9752, 0.7598], ["Be", 0.2838, 0.1528, 0.8337], ["O", 0.5365, 0.5, 0.9609], ["Ta", 0.5526, 0.5027, 0.7024], ["Ta", 0.6464, 0.9327, 0.9367], ["Be", 0.2857, 0.1202, 0.9336], ["O", 0.2471, 0.2697, 0.7646], ["O", 0.3546, 0.8737, 0.7666], ["Ta", 0.1953, 0.8201, 0.7351], ["Ta", 0.9363, 0.2484, 0.8682], ["Be", 0.8916, 0.5713, 0.9409], ["O", 0.9866, 0.9044, 0.8957], ["Be", 0.9315, 0.4437, 0.8246], ["N", 0.5014, 0.9598, 0.9575], ["O", 0.941, 0.7281, 0.8547], ["O", 0.3055, 0.1423, 0.6609], ["O", 0.9723, 0.4476, 0.8588], ["O", 0.7072, 0.1342, 0.7668]]}, "structure_after_r2scan": {"lattice_angstrom": [[9.567, 5.524, 0.0], [-9.567, 5.524, 0.0], [0.0, 0.0, 45.017]], "sites_fractional": [["Ga", 0.0039, 0.5043, 0.6241], ["Ga", 0.1719, 0.8366, 0.6215], ["Ga", 0.9997, 0.0059, 0.6221], ["Ga", 0.1717, 0.3426, 0.6236], ["Ga", 0.3377, 0.6698, 0.6209], ["Ga", 0.3352, 0.1669, 0.6196], ["Ga", 0.5058, 0.503, 0.622], ["Ga", 0.672, 0.8369, 0.6272], ["Ga", 0.5009, 0.9972, 0.6232], ["Ga", 0.6593, 0.3277, 0.6239], ["Ga", 0.8401, 0.6693, 0.6252], ["Ga", 0.8317, 0.1714, 0.6255], ["N", 0.1676, 0.6659, 0.6075], ["N", 0.3365, 0.0014, 0.6072], ["N", 0.1683, 0.173, 0.6088], ["N", 0.3392, 0.5034, 0.6085], ["N", 0.5075, 0.834, 0.6091], ["N", 0.5, 0.3355, 0.6076], ["N", 0.6749, 0.6725, 0.6106], ["N", 0.8325, 0.0042, 0.6097], ["N", 0.6664, 0.1661, 0.6091], ["N", 0.832, 0.4969, 0.611], ["N", 0.0033, 0.8392, 0.6095], ["N", 0.0012, 0.3365, 0.6104], ["Ga", 0.1664, 0.666, 0.565], ["Ga", 0.334, 0.9997, 0.5647], ["Ga", 0.1665, 0.1677, 0.5653], ["Ga", 0.3341, 0.5001, 0.5653], ["Ga", 0.5022, 0.834, 0.5659], ["Ga", 0.5007, 0.334, 0.5649], ["Ga", 0.6687, 0.669, 0.5666], ["Ga", 0.832, 0.0004, 0.5664], ["Ga", 0.6668, 0.1664, 0.566], ["Ga", 0.833, 0.4993, 0.5666], ["Ga", 0.0002, 0.8341, 0.5659], ["Ga", 0.9995, 0.3334, 0.5664], ["N", 0.0, 0.5, 0.5514], ["N", 0.1667, 0.8333, 0.5514], ["N", 0.0, 0.0, 0.5514], ["N", 0.1667, 0.3333, 0.5514], ["N", 0.3333, 0.6667, 0.5514], ["N", 0.3333, 0.1667, 0.5514], ["N", 0.5, 0.5, 0.5514], ["N", 0.6667, 0.8333, 0.5514], ["N", 0.5, 0.0, 0.5514], ["N", 0.6667, 0.3333, 0.5514], ["N", 0.8333, 0.6667, 0.5514], ["N", 0.8333, 0.1667, 0.5514], ["Ga", 0.0, 0.5, 0.5079], ["Ga", 0.1667, 0.8333, 0.5079], ["Ga", 0.0, 0.0, 0.5079], ["Ga", 0.1667, 0.3333, 0.5079], ["Ga", 0.3333, 0.6667, 0.5079], ["Ga", 0.3333, 0.1667, 0.5079], ["Ga", 0.5, 0.5, 0.5079], ["Ga", 0.6667, 0.8333, 0.5079], ["Ga", 0.5, 0.0, 0.5079], ["Ga", 0.6667, 0.3333, 0.5079], ["Ga", 0.8333, 0.6667, 0.5079], ["Ga", 0.8333, 0.1667, 0.5079], ["N", 0.1667, 0.6667, 0.4937], ["N", 0.3333, 1.0, 0.4937], ["N", 0.1667, 0.1667, 0.4937], ["N", 0.3333, 0.5, 0.4937], ["N", 0.5, 0.8333, 0.4937], ["N", 0.5, 0.3333, 0.4937], ["N", 0.6667, 0.6667, 0.4937], ["N", 0.8333, 1.0, 0.4937], ["N", 0.6667, 0.1667, 0.4937], ["N", 0.8333, 0.5, 0.4937], ["N", 0.0, 0.8333, 0.4937], ["N", 1.0, 0.3333, 0.4937], ["Ga", 0.1667, 0.6667, 0.4502], ["Ga", 0.3333, 1.0, 0.4502], ["Ga", 0.1667, 0.1667, 0.4502], ["Ga", 0.3333, 0.5, 0.4502], ["Ga", 0.5, 0.8333, 0.4502], ["Ga", 0.5, 0.3333, 0.4502], ["Ga", 0.6667, 0.6667, 0.4502], ["Ga", 0.8333, 1.0, 0.4502], ["Ga", 0.6667, 0.1667, 0.4502], ["Ga", 0.8333, 0.5, 0.4502], ["Ga", 0.0, 0.8333, 0.4502], ["Ga", 1.0, 0.3333, 0.4502], ["N", 0.0, 0.5, 0.436], ["N", 0.1667, 0.8333, 0.436], ["N", 0.0, 0.0, 0.436], ["N", 0.1667, 0.3333, 0.436], ["N", 0.3333, 0.6667, 0.436], ["N", 0.3333, 0.1667, 0.436], ["N", 0.5, 0.5, 0.436], ["N", 0.6667, 0.8333, 0.436], ["N", 0.5, 0.0, 0.436], ["N", 0.6667, 0.3333, 0.436], ["N", 0.8333, 0.6667, 0.436], ["N", 0.8333, 0.1667, 0.436], ["Ga", 0.0, 0.5, 0.3925], ["Ga", 0.1667, 0.8333, 0.3925], ["Ga", 0.0, 0.0, 0.3925], ["Ga", 0.1667, 0.3333, 0.3925], ["Ga", 0.3333, 0.6667, 0.3925], ["Ga", 0.3333, 0.1667, 0.3925], ["Ga", 0.5, 0.5, 0.3925], ["Ga", 0.6667, 0.8333, 0.3925], ["Ga", 0.5, 0.0, 0.3925], ["Ga", 0.6667, 0.3333, 0.3925], ["Ga", 0.8333, 0.6667, 0.3925], ["Ga", 0.8333, 0.1667, 0.3925], ["N", 0.1667, 0.6667, 0.3783], ["N", 0.3333, 1.0, 0.3783], ["N", 0.1667, 0.1667, 0.3783], ["N", 0.3333, 0.5, 0.3783], ["N", 0.5, 0.8333, 0.3783], ["N", 0.5, 0.3333, 0.3783], ["N", 0.6667, 0.6667, 0.3783], ["N", 0.8333, 1.0, 0.3783], ["N", 0.6667, 0.1667, 0.3783], ["N", 0.8333, 0.5, 0.3783], ["N", 0.0, 0.8333, 0.3783], ["N", 1.0, 0.3333, 0.3783], ["H", 0.3333, 1.0, 0.3556], ["H", 0.1667, 0.1667, 0.3556], ["H", 0.3333, 0.5, 0.3556], ["H", 0.5, 0.8333, 0.3556], ["H", 0.6667, 0.6667, 0.3556], ["H", 0.6667, 0.1667, 0.3556], ["H", 0.8333, 0.5, 0.3556], ["H", 0.0, 0.8333, 0.3556], ["H", 1.0, 0.3333, 0.3556], ["Ga", 0.9973, 0.4996, 0.9982], ["Ga", 0.1647, 0.8312, 0.0023], ["Ga", 0.0008, 0.0014, 0.9996], ["Ga", 0.1635, 0.3329, 0.9987], ["Ga", 0.3271, 0.665, 1.0], ["Ga", 0.333, 0.1669, 0.0007], ["Ga", 0.5009, 0.5011, 0.0007], ["Ga", 0.6631, 0.8275, 0.0016], ["Ga", 0.4956, 0.9934, 0.9978], ["Ga", 0.6655, 0.3309, 0.0073], ["Ga", 0.832, 0.6641, 0.9995], ["Ga", 0.8294, 0.1575, 0.9944], ["N", 0.1603, 0.6621, 0.0154], ["N", 0.3348, 0.0012, 0.0145], ["N", 0.1673, 0.1688, 0.0144], ["N", 0.3321, 0.4989, 0.0135], ["N", 0.4962, 0.8284, 0.0147], ["N", 0.4999, 0.3333, 0.0156], ["N", 0.6677, 0.6646, 0.0151], ["N", 0.8311, 0.9976, 0.0136], ["N", 0.666, 0.162, 0.0122], ["N", 0.8328, 0.4986, 0.0146], ["N", 0.9965, 0.8326, 0.0138], ["N", 0.9912, 0.3285, 0.0125], ["Ga", 0.1658, 0.6656, 0.0579], ["Ga", 0.3343, 0.0005, 0.0575], ["Ga", 0.1666, 0.1674, 0.0574], ["Ga", 0.3325, 0.4998, 0.0571], ["Ga", 0.499, 0.8322, 0.0575], ["Ga", 0.4985, 0.3334, 0.0588], ["Ga", 0.6671, 0.6667, 0.0579], ["Ga", 0.8335, 0.0004, 0.057], ["Ga", 0.6672, 0.1635, 0.0572], ["Ga", 0.8357, 0.5018, 0.0582], ["Ga", 0.9993, 0.8338, 0.0574], ["Ga", 0.998, 0.3323, 0.0562], ["N", 0.0, 0.5, 0.0719], ["N", 0.1667, 0.8333, 0.0719], ["N", 0.0, 0.0, 0.0719], ["N", 0.1667, 0.3333, 0.0719], ["N", 0.3333, 0.6667, 0.0719], ["N", 0.3333, 0.1667, 0.0719], ["N", 0.5, 0.5, 0.0719], ["N", 0.6667, 0.8333, 0.0719], ["N", 0.5, 0.0, 0.0719], ["N", 0.6667, 0.3333, 0.0719], ["N", 0.8333, 0.6667, 0.0719], ["N", 0.8333, 0.1667, 0.0719], ["Ga", 0.0, 0.5, 0.1154], ["Ga", 0.1667, 0.8333, 0.1154], ["Ga", 0.0, 0.0, 0.1154], ["Ga", 0.1667, 0.3333, 0.1154], ["Ga", 0.3333, 0.6667, 0.1154], ["Ga", 0.3333, 0.1667, 0.1154], ["Ga", 0.5, 0.5, 0.1154], ["Ga", 0.6667, 0.8333, 0.1154], ["Ga", 0.5, 0.0, 0.1154], ["Ga", 0.6667, 0.3333, 0.1154], ["Ga", 0.8333, 0.6667, 0.1154], ["Ga", 0.8333, 0.1667, 0.1154], ["N", 0.1667, 0.6667, 0.1296], ["N", 0.3333, 1.0, 0.1296], ["N", 0.1667, 0.1667, 0.1296], ["N", 0.3333, 0.5, 0.1296], ["N", 0.5, 0.8333, 0.1296], ["N", 0.5, 0.3333, 0.1296], ["N", 0.6667, 0.6667, 0.1296], ["N", 0.8333, 1.0, 0.1296], ["N", 0.6667, 0.1667, 0.1296], ["N", 0.8333, 0.5, 0.1296], ["N", 0.0, 0.8333, 0.1296], ["N", 1.0, 0.3333, 0.1296], ["Ga", 0.1667, 0.6667, 0.1731], ["Ga", 0.3333, 1.0, 0.1731], ["Ga", 0.1667, 0.1667, 0.1731], ["Ga", 0.3333, 0.5, 0.1731], ["Ga", 0.5, 0.8333, 0.1731], ["Ga", 0.5, 0.3333, 0.1731], ["Ga", 0.6667, 0.6667, 0.1731], ["Ga", 0.8333, 1.0, 0.1731], ["Ga", 0.6667, 0.1667, 0.1731], ["Ga", 0.8333, 0.5, 0.1731], ["Ga", 0.0, 0.8333, 0.1731], ["Ga", 1.0, 0.3333, 0.1731], ["N", 0.0, 0.5, 0.1873], ["N", 0.1667, 0.8333, 0.1873], ["N", 0.0, 0.0, 0.1873], ["N", 0.1667, 0.3333, 0.1873], ["N", 0.3333, 0.6667, 0.1873], ["N", 0.3333, 0.1667, 0.1873], ["N", 0.5, 0.5, 0.1873], ["N", 0.6667, 0.8333, 0.1873], ["N", 0.5, 0.0, 0.1873], ["N", 0.6667, 0.3333, 0.1873], ["N", 0.8333, 0.6667, 0.1873], ["N", 0.8333, 0.1667, 0.1873], ["Ga", 0.0, 0.5, 0.2308], ["Ga", 0.1667, 0.8333, 0.2308], ["Ga", 0.0, 0.0, 0.2308], ["Ga", 0.1667, 0.3333, 0.2308], ["Ga", 0.3333, 0.6667, 0.2308], ["Ga", 0.3333, 0.1667, 0.2308], ["Ga", 0.5, 0.5, 0.2308], ["Ga", 0.6667, 0.8333, 0.2308], ["Ga", 0.5, 0.0, 0.2308], ["Ga", 0.6667, 0.3333, 0.2308], ["Ga", 0.8333, 0.6667, 0.2308], ["Ga", 0.8333, 0.1667, 0.2308], ["N", 0.1667, 0.6667, 0.245], ["N", 0.3333, 1.0, 0.245], ["N", 0.1667, 0.1667, 0.245], ["N", 0.3333, 0.5, 0.245], ["N", 0.5, 0.8333, 0.245], ["N", 0.5, 0.3333, 0.245], ["N", 0.6667, 0.6667, 0.245], ["N", 0.8333, 1.0, 0.245], ["N", 0.6667, 0.1667, 0.245], ["N", 0.8333, 0.5, 0.245], ["N", 0.0, 0.8333, 0.245], ["N", 1.0, 0.3333, 0.245], ["H", 0.3333, 1.0, 0.2677], ["H", 0.1667, 0.1667, 0.2677], ["H", 0.3333, 0.5, 0.2677], ["H", 0.5, 0.8333, 0.2677], ["H", 0.6667, 0.6667, 0.2677], ["H", 0.6667, 0.1667, 0.2677], ["H", 0.8333, 0.5, 0.2677], ["H", 0.0, 0.8333, 0.2677], ["H", 1.0, 0.3333, 0.2677], ["Ta", 0.1877, 0.5251, 0.687], ["O", 0.4535, 0.8341, 0.9092], ["Be", 0.3036, 0.2447, 0.8866], ["O", 0.4361, 0.2168, 0.8245], ["Be", 0.8762, 0.7004, 0.6967], ["N", 0.8611, 0.5461, 0.9032], ["O", 0.3527, 0.6957, 0.8087], ["Be", 0.1323, 0.9618, 0.7959], ["O", 0.1806, 0.8423, 0.9625], ["O", 0.9874, 0.2826, 0.7699], ["O", 0.9903, 0.5971, 0.8154], ["O", 0.6185, 0.1418, 0.7114], ["Ta", 0.311, 0.8598, 0.934], ["Ta", 0.6516, 0.4483, 0.8892], ["Ta", 0.6785, 0.2901, 0.7446], ["Ta", 0.0127, 0.6247, 0.875], ["Be", 0.5006, 0.7845, 0.823], ["O", 0.475, 0.191, 0.7517], ["Be", 0.6729, 0.6195, 0.9455], ["O", 0.6823, 0.3497, 0.7852], ["O", 0.262, 0.7352, 0.7075], ["O", 0.7508, 0.0962, 0.8661], ["Ta", 0.3369, 0.69, 0.8788], ["O", 0.7117, 0.8682, 0.6681], ["O", 0.7808, 0.8709, 0.8475], ["O", 0.7114, 0.8861, 0.8997], ["O", 0.6622, 0.4268, 0.723], ["Ta", 0.013, 0.1735, 0.9352], ["O", 0.0259, 0.0429, 0.9598], ["N", 0.457, 0.9654, 0.6639], ["O", 0.8133, 0.6316, 0.9591], ["O", 0.2175, 0.8962, 0.8128], ["Be", 0.6277, 0.5873, 0.8264], ["O", 0.3148, 0.534, 0.8561], ["Ta", 0.809, 0.7805, 0.8811], ["O", 0.5338, 0.5016, 0.6622], ["N", 0.168, 0.6854, 0.9061], ["O", 0.1242, 0.1228, 0.7175], ["Be", 0.6826, 0.9271, 0.8656], ["O", 0.8958, 0.6731, 0.6639], ["Be", 0.8348, 0.0277, 0.6753], ["N", 0.8141, 0.105, 0.9512], ["O", 0.5393, 0.0469, 0.8122], ["Be", 0.4844, 0.3491, 0.9482], ["O", 0.0393, 0.5286, 0.667], ["O", 0.4379, 0.3838, 0.8788], ["O", 0.1688, 0.1105, 0.809], ["O", 0.5742, 0.3435, 0.9233], ["O", 0.8983, 0.0686, 0.7966], ["O", 0.4952, 0.6225, 0.7148], ["Ta", 0.1801, 0.1892, 0.6804], ["Ta", 0.1071, 0.2427, 0.7966], ["O", 0.0229, 0.7411, 0.7102], ["Ta", 0.1482, 0.5048, 0.9336], ["O", 0.9841, 0.5166, 0.9566], ["O", 0.8059, 0.0316, 0.7103], ["N", 0.6161, 0.8516, 0.7975], ["Be", 0.9088, 0.7071, 0.8176], ["Be", 0.9937, 0.3526, 0.7404], ["O", 0.0462, 0.2391, 0.8393], ["O", 0.3828, 0.3053, 0.7082], ["O", 0.2073, 0.7074, 0.8511], ["O", 0.3039, 0.5509, 0.9097], ["Be", 0.3184, 0.808, 0.674], ["Be", 0.0943, 0.0595, 0.8879], ["Ta", 0.1958, 0.7284, 0.8045], ["O", 0.6819, 0.6372, 0.9114], ["O", 0.3082, 0.0105, 0.7123], ["Be", 0.3374, 0.5437, 0.819], ["O", 0.3671, 0.2066, 0.9609], ["Ta", 0.5476, 0.9479, 0.7745], ["O", 0.1815, 0.8081, 0.6609], ["Be", 0.7779, 0.1686, 0.7021], ["Be", 0.0437, 0.7012, 0.6755], ["O", 0.7381, 0.6834, 0.7065], ["Be", 0.8444, 0.1885, 0.7884], ["Ta", 0.6863, 0.834, 0.7168], ["O", 0.5157, 0.8125, 0.8564], ["O", 0.2058, 0.1774, 0.9157], ["Ta", 0.6092, 0.2352, 0.8205], ["N", 0.189, 0.3635, 0.6671], ["O", 0.0022, 0.0544, 0.663], ["O", 0.8515, 0.313, 0.7251], ["O", 0.6748, 0.5902, 0.8592], ["O", 0.2205, 0.1262, 0.8649], ["O", 0.9857, 0.1276, 0.8924], ["O", 0.318, 0.0143, 0.9177], ["Be", 0.4201, 0.477, 0.8555], ["O", 0.9756, 0.8549, 0.8006], ["O", 0.1299, 0.4504, 0.7238], ["Ta", 0.2929, 0.1581, 0.7428], ["O", 0.336, 0.6744, 0.662], ["O", 0.0078, 0.3468, 0.9084], ["O", 0.7511, 0.6667, 0.8062], ["O", 0.7807, 0.8431, 0.7531], ["O", 0.5907, 0.2717, 0.6617], ["O", 0.4734, 0.5275, 0.8231], ["Ta", 0.4697, 0.1132, 0.6847], ["Ta", 0.8036, 0.8659, 0.7954], ["N", 0.1327, 0.3448, 0.9577], ["O", 0.2789, 0.6533, 0.9605], ["O", 0.6681, 0.3327, 0.859], ["O", 0.1046, 0.6811, 0.7648], ["O", 0.208, 0.4286, 0.8038], ["O", 0.5592, 0.8693, 0.7363], ["O", 0.8221, 0.161, 0.6664], ["O", 0.6534, 0.7994, 0.9601], ["O", 0.8326, 0.2807, 0.8169], ["O", 0.1766, 0.9734, 0.7597], ["Be", 0.2783, 0.142, 0.8337], ["O", 0.5331, 0.4965, 0.9608], ["Ta", 0.5509, 0.4999, 0.7024], ["Ta", 0.6432, 0.9325, 0.9361], ["Be", 0.2828, 0.1166, 0.9336], ["O", 0.2486, 0.2678, 0.7656], ["O", 0.3499, 0.8679, 0.7665], ["Ta", 0.1927, 0.8185, 0.7354], ["Ta", 0.9317, 0.2428, 0.8679], ["Be", 0.8902, 0.5691, 0.9402], ["O", 0.9833, 0.9003, 0.8965], ["Be", 0.9285, 0.4377, 0.8247], ["N", 0.4971, 0.9557, 0.9573], ["O", 0.9383, 0.7278, 0.8544], ["O", 0.3047, 0.1409, 0.6609], ["O", 0.9687, 0.4422, 0.8589], ["O", 0.7053, 0.1296, 0.7668]]}, "definitions": "The barrier for holes is the channel's valence edge less the insulator's, and that for electrons is the insulator's conduction edge less the channel's. By our own rule, the glass's valence edge passes over one filled level for every 20 anions, which in oxides usually puts it 0.2 to 0.7 eV under the highest, and with nitrogen can put it further. Its conduction edge passes over up to as many empty levels that are spread over fewer than ten atoms.", "run_times": ["r²SCAN and HSE06 on the channel's crystal (4 atoms): 11 s on 16 vCPUs (Intel Xeon).", "melt, quench and vibrations of the glass with PET-MAD, 6 runs (112 atoms): 2,240 to 4,378 s each on 4 vCPUs (AMD EPYC).", "r²SCAN relaxation of the glass in the DFT code, 6 runs (112 atoms): 217 to 335 s each on 16 vCPUs (Intel Xeon).", "levels of the glass in the DFT code, once with HSE06 and twice with dielectric-dependent PBE0, 6 runs (112 atoms): 156 to 356 s each on 16 vCPUs (AMD EPYC, Intel Xeon).", "melt and quench of the insulator on the channel with PET-MAD, 10 runs (294 atoms): 914 to 3,107 s each on 16 vCPUs (AMD EPYC, Intel Xeon).", "r²SCAN relaxation of the stack in the DFT code, 10 runs (384 atoms): 375 to 1,155 s each on 16 vCPUs (AMD EPYC, Intel Xeon)."]}